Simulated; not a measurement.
{"formula": "Cs2I4O11", "space_group": "P2_1/c", "property": "spin–orbit splittings at the band edges", "method": {"name": "r²SCAN with spin–orbit coupling", "program": "dft", "known_error": "In our tests on 11 semiconductors with no atom heavier than tellurium, r²SCAN's split-off energies were typically 5% under the measured ones (in Carrier and Wei, arXiv:cond-mat/0403409), while its gaps are usually too narrow, and its spin splittings have had only one test against measurement (Sakano et al., arXiv:1205.3005)."}, "notes": ["The bands, and so the gap, were made self-consistent with spin–orbit coupling, with no atom moved.", "The crystal has an inversion, which with time reversal keeps every level twofold, so no band's spins are split.", "Coordinates of k are in the reciprocal axes of the conventional cell.", "The remaining notes are on the crystal's structure and ground state.", "The gap in r²SCAN is typically 20 to 30% too narrow, by our tests."], "values": {"r²SCAN_gap_without_the_coupling_eV": 3.5, "r²SCAN_gap_with_the_coupling_eV": 3.42, "valence_top_at": "Γ", "conduction_bottom_at": "near k = (0.5, 0.38, 0)", "valence_spin_splitting_meV": 0, "valence_spin_splitting_coefficient_α_eV_Å": 0, "conduction_spin_splitting_meV": 0, "conduction_spin_splitting_coefficient_α_eV_Å": 0}, "structure": {"cell": {"a": 12.818, "b": 7.474, "c": 16.241, "beta": 121.85}, "sites": [["Cs", "4e", 0.1247, 0.2459, 0.0606], ["Cs", "4e", 0.37, 0.2474, 0.4288], ["I", "4e", 0.009, 0.5166, 0.2343], ["I", "4e", 0.2324, 0.7207, 0.731], ["I", "4e", 0.27, 0.7232, 0.4953], ["I", "4e", 0.4929, 0.037, 0.738], ["O", "4e", 0.0613, 0.7455, 0.7202], ["O", "4e", 0.0776, 0.5317, 0.8936], ["O", "4e", 0.1074, 0.1147, 0.2501], ["O", "4e", 0.1583, 0.6781, 0.6033], ["O", "4e", 0.1635, 0.548, 0.4208], ["O", "4e", 0.2371, 0.5387, 0.2347], ["O", "4e", 0.3286, 0.7066, 0.9201], ["O", "4e", 0.3867, 0.1142, 0.2433], ["O", "4e", 0.3975, 0.0349, 0.6078], ["O", "4e", 0.3979, 0.5791, 0.5774], ["O", "4e", 0.4109, 0.7452, 0.7521]], "relaxed_in": "r²SCAN", "starting_structure": "a measured one from the Crystallography Open Database"}, "ground_state": {"method": "r²SCAN", "program": "dft", "energy_above_hull_meV_per_atom": 0, "magnetic_order": "none"}, "notes_on_the_results": {"notes": ["Without the coupling, neither edge is a threefold level that lies clear of the other bands, so no split-off energy is given."]}, "run_times": {"this_property": ["r²SCAN+SOC single point with band energies (68 atoms, 12 k-points, with a search for the band edges over many further k-points): 3.6 min on 16 vCPUs (Intel Xeon)."]}}